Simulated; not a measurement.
{"material": "amorphous Co₅₆Zr₁₇B₁₅Fe₁₂", "nominal_atomic_percent": {"B": 15.0, "Co": 56.0, "Fe": 12.0, "Zr": 17.0}, "how_its_cells_were_made": "The learned potential PET-OMat-S 1.0 cooled 4 melts of about 100 atoms (starting temperature 3200 to 3500 K) at 87 to 97 K/ps, with its pressure corrected to DFT's, to 45% of their starting temperature, and then to 300 K in a few ps. VASP, in r²SCAN at one k-point, with collinear spin from a ferromagnetic start, then relaxed each glass's atoms and volume at 0 K. So fast a quench leaves more disorder than a real glass has, and the composition may really crystallise or unmix.", "cell": "Number 4 of 4. One cell's values scatter about the glass's.", "atoms_in_the_cell": {"B": 15, "Co": 57, "Fe": 12, "Zr": 17}, "structure": {"method": "A learned potential's quench, relaxed in r²SCAN by VASP.", "cubic_cell_side_angstrom": 10.662, "positions_angstrom": {"B": [[7.69, 9.71, 1.88], [0.66, 1.75, 4.91], [4.25, 3.22, 9.34], [0.84, 0.41, 9.32], [1.89, 5.08, 1.31], [7.44, 6.42, 0.88], [5.17, 0.18, 3.96], [0.8, 3.82, 6.98], [5.28, 8.77, 6.94], [7.21, 7.82, 4.38], [7.33, 3.84, 8.95], [8.14, 8.68, 0.57], [3.71, 8.01, 6.65], [3.6, 3.21, 4.17], [0.27, 4.98, 2.08]], "Co": [[0.16, 4.98, 0.03], [1.05, 7.12, 1.62], [9.02, 9.26, 9.51], [9.58, 7.18, 0.54], [1.46, 9.71, 1.93], [10.65, 8.11, 6.06], [2.92, 3.58, 7.86], [0.65, 2.73, 9.09], [0.26, 0.84, 3.03], [3.83, 10.04, 7.34], [7.53, 5.68, 8.0], [3.06, 8.83, 0.68], [0.61, 9.13, 3.95], [5.41, 7.41, 3.45], [7.53, 5.78, 4.11], [9.26, 1.75, 4.47], [9.52, 4.1, 8.3], [2.14, 3.11, 5.5], [5.56, 3.71, 7.9], [3.69, 5.84, 7.98], [4.34, 2.37, 0.52], [9.91, 3.01, 2.17], [7.09, 7.96, 7.67], [8.42, 7.18, 5.94], [1.92, 2.62, 3.14], [8.89, 9.36, 7.09], [3.67, 3.95, 2.04], [8.0, 3.54, 3.51], [2.73, 4.19, 10.3], [2.59, 9.91, 9.3], [8.07, 0.77, 6.25], [4.55, 9.17, 5.02], [6.89, 1.37, 3.95], [9.81, 9.29, 1.71], [2.06, 7.85, 7.89], [8.8, 5.16, 1.88], [6.13, 5.61, 2.18], [6.14, 2.13, 9.79], [4.17, 9.83, 2.5], [3.72, 6.23, 1.63], [7.37, 7.43, 9.78], [0.64, 8.96, 10.37], [4.26, 1.38, 8.46], [6.44, 9.48, 3.38], [7.64, 2.03, 8.05], [1.85, 5.35, 3.31], [7.86, 7.67, 2.4], [4.49, 10.61, 10.53], [6.8, 9.4, 5.78], [0.5, 9.54, 7.99], [8.58, 1.04, 2.2], [4.54, 1.87, 2.99], [1.22, 2.89, 0.97], [4.63, 8.01, 8.75], [9.9, 5.44, 6.41], [0.0, 0.02, 5.77], [2.06, 9.15, 5.94]], "Fe": [[6.0, 0.51, 1.66], [4.16, 5.42, 3.91], [9.97, 2.36, 6.67], [7.88, 0.26, 0.14], [5.72, 3.68, 4.03], [2.76, 0.89, 1.55], [8.4, 5.25, 10.16], [4.27, 4.15, 6.01], [0.18, 0.69, 0.57], [1.19, 5.09, 8.5], [2.51, 1.64, 9.88], [9.59, 0.67, 8.38]], "Zr": [[5.65, 8.31, 0.85], [2.67, 0.38, 4.35], [10.0, 7.05, 8.51], [2.77, 7.83, 3.58], [1.8, 1.22, 7.18], [6.64, 3.14, 1.5], [5.24, 1.51, 6.04], [10.07, 6.89, 3.67], [1.89, 5.97, 6.02], [2.39, 6.79, 10.12], [6.47, 10.29, 8.57], [5.62, 6.49, 6.06], [10.56, 4.02, 4.47], [8.82, 9.78, 4.18], [7.62, 3.81, 6.14], [5.45, 5.39, 10.03], [9.07, 2.66, 10.42]]}}, "density": {"method": "The volume that VASP's r²SCAN gave after the learned potential's quench.", "known_error": "Against 31 measured amorphous metals it was 3% high on average, and its root-mean-square error in a change was 9%.", "g_per_cm3": 7.87}}